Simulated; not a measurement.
{"material": "amorphous SiO₂/largely crystalline HfO₂ with an oxide layer of 75% B and 25% Ga", "family": "dipole layers between amorphous silica and largely crystalline hafnia", "design": {"dopant": "B", "codopant": "Ga", "share": 25}, "added_cations_1e14_per_cm2": {"B": 5.44, "Ga": 1.81}, "method": "Learned potentials made this structure. NEP89 quenched the two films, and PET-MAD relaxed them, and then, with every mass set to 25 u, melted the middle of the stack at 5000 K, held it at 3200 K for 4.5 ps, cooled it to 1400 K in 9 ps and then to 100 K, and relaxed it. r²SCAN at 500 eV (PAW, Γ point, dipole correction) then relaxed it for up to 12 steps, towards 0.12 eV/Å. Atoms tagged 0 stayed where the potentials put them, and those tagged 2 moved as one body. The undoped stacks' and crystalline oxides' values were calculated beforehand in the DFT code, with the same PAW files. A threshold shift is the vacuum step of a blank, which is the same stack with a layer of HfO₂, less this stack's.", "check_against_measurements": "This method missed its check: for six elements, differences between mean shifts were 0.32 V off, where 0.25 was allowed and predicting no change gives 0.44. That supports a large change's direction, and not its size. The other quantities are unchecked. No measured shift was compared for B. No measured shift was compared for Ga.", "limits": "There is no silicon channel, gate metal or fixed charge, and the layer was put at the interface by hand. The potentials have no explicit long-range electrostatics. PET-MAD's energies favour large dipoles more than r²SCAN's do, so it probably exaggerates differences between layers. The slab's free faces can set its gap. The melt's height is fixed by an assumed volume for each oxide, which the added thickness mostly repeats.", "note": "This is one small glass. Its step scatters from glass to glass by 0.6 to 1.2 V, depending on the layer, so only the mean of many is a prediction. A state's shares are as the DFT code divides it among the atoms, and another division would give other shares.", "zero_of_the_shifts": "The blank only adds HfO₂ to HfO₂, which should shift nothing, yet its vacuum step lies 0.26 ± 0.05 V from that of the stack with no layer, for an unknown cause. So the zero of these shifts is unsure by about that much, and those from the blank were mostly more negative than the measured ones.", "threshold_shift_of_all_cells_V": {"mean": 0.026, "standard_error": 0.08, "cells": 128, "mean_from_the_stack_with_no_layer": 0.29}, "r2SCAN": {"vacuum_step_hafnia_less_silica_eV": -1.976, "slab_gap_eV": 4.315, "highest_filled_state_shares": {"O": 0.95, "Si": 0.01, "Hf": 0.02, "B": 0.02, "Ga": 0.01}, "lowest_empty_state_shares": {"O": 0.39, "Si": 0.0, "Hf": 0.61, "B": 0.0, "Ga": 0.0}, "threshold_shift_V": 0.35, "largest_force_left_eV_per_angstrom": 0.062, "dopants": {"B": {"effective_coordination_number": 2.99, "oxygen_bond_angstrom": 1.367, "share_of_its_oxygens_on_Si": 0.31, "share_of_its_oxygens_on_Hf": 0.44}, "Ga": {"effective_coordination_number": 3.43, "oxygen_bond_angstrom": 1.801, "share_of_its_oxygens_on_Si": 0.29, "share_of_its_oxygens_on_Hf": 0.43}}, "Si_O_Si_bridges": 44, "oxygens_on_one_Si": 8, "O_O_bonds": 0}, "structure_from_the_learned_potentials": {"cell_angstrom": [10.5, 10.5, 29.0], "elements": "O Si O O O O O O O O O O O Si Si Si O O Si Si O O O O Si Si O Si Si O Si O Si O O O O Si O Si Si O O O Si O O O O O Si O O O O O O O Si O Si O Si O O Si Si Si Si O O O O Hf O O O Hf O O O Hf O O Hf O O Hf Hf O O Hf O O O O Hf O O O O Hf Hf O Hf O Hf Hf O Hf O O O Hf O O Hf O O Hf O O O Hf Hf O Hf O O O O Hf Hf O O Hf O O O O O Hf O O O B O B B B O O O O B O O O O O Ga O Ga B", "tags": "10011000111011110011001000001110011011000111110101101001111000011100110012112122211122112221111112212122222121121222112122112111221221122111222111111111111111111111", "positions_angstrom": [[9.646, 10.233, 12.183], [8.002, 7.991, 6.221], [7.133, 3.147, 7.592], [7.82, 6.627, 9.706], [2.268, 4.132, 14.703], [8.863, 3.274, 5.684], [6.727, 7.056, 5.834], [1.797, 2.548, 8.671], [0.597, 3.364, 13.272], [6.944, 6.124, 15.318], [2.994, 8.377, 9.886], [3.029, 1.208, 6.757], [0.711, 8.518, 11.047], [6.259, 9.628, 11.972], [10.43, 6.859, 14.575], [2.154, 7.885, 11.169], [7.755, 9.486, 5.559], [6.931, 1.698, 5.335], [4.88, 4.271, 11.645], [3.518, 9.917, 12.612], [6.109, 5.636, 7.967], [7.339, 0.576, 7.695], [0.029, 3.019, 10.562], [2.779, 5.827, 8.573], [5.842, 5.8, 6.38], [6.678, 1.872, 8.462], [9.803, 2.257, 8.14], [6.895, 0.259, 6.137], [4.136, 9.508, 9.909], [2.328, 6.288, 11.074], [2.716, 5.461, 13.873], [10.271, 7.116, 8.352], [10.006, 3.238, 6.821], [3.55, 0.051, 11.084], [5.45, 2.823, 12.076], [5.298, 10.439, 6.139], [6.255, 4.901, 10.884], [6.869, 2.161, 11.596], [10.113, 4.796, 7.267], [2.876, 5.554, 6.973], [8.895, 7.682, 9.01], [7.069, 2.151, 9.98], [8.078, 2.886, 12.368], [5.639, 9.221, 10.505], [8.816, 9.232, 13.212], [4.294, 4.695, 16.516], [8.03, 8.326, 7.806], [3.831, 4.274, 10.401], [1.516, 6.285, 6.388], [9.748, 7.98, 13.602], [10.226, 9.751, 10.738], [4.183, 9.732, 8.304], [6.851, 0.61, 11.973], [0.881, 2.665, 6.172], [4.234, 6.1, 6.249], [9.065, 8.972, 9.953], [2.859, 8.433, 12.501], [5.048, 9.637, 13.064], [3.456, 5.797, 9.988], [3.01, 3.944, 6.779], [10.464, 6.344, 6.928], [6.355, 4.455, 5.565], [4.367, 0.51, 7.342], [10.211, 10.149, 18.046], [0.346, 0.492, 9.894], [6.322, 5.957, 9.592], [2.219, 2.569, 7.091], [7.271, 3.165, 5.979], [0.38, 2.054, 9.352], [4.866, 6.658, 9.93], [9.401, 7.14, 5.922], [5.075, 1.674, 8.245], [7.717, 9.857, 19.565], [9.31, 10.027, 23.237], [8.351, 10.167, 14.438], [5.82, 3.768, 18.493], [5.81, 8.564, 21.844], [9.379, 6.018, 19.587], [2.31, 0.787, 21.657], [2.311, 3.312, 21.845], [7.561, 0.821, 23.613], [7.385, 8.319, 18.24], [0.501, 2.832, 15.597], [9.3, 5.741, 14.977], [7.56, 7.445, 22.133], [4.059, 6.072, 23.605], [7.584, 1.937, 20.0], [4.001, 3.263, 17.76], [2.311, 10.029, 23.238], [4.062, 8.879, 23.665], [9.308, 0.781, 21.654], [5.881, 0.478, 19.529], [9.417, 2.094, 17.969], [1.219, 6.218, 13.731], [6.68, 1.375, 17.747], [7.476, 7.144, 20.047], [7.724, 3.231, 18.09], [4.061, 0.821, 23.608], [2.311, 8.562, 21.846], [6.025, 6.688, 17.988], [5.811, 6.038, 21.652], [2.13, 5.855, 19.562], [4.06, 2.196, 22.138], [9.31, 3.307, 21.849], [5.811, 4.781, 23.234], [7.557, 3.631, 23.664], [4.059, 7.448, 22.135], [0.586, 1.434, 16.92], [7.559, 8.879, 23.66], [3.892, 8.456, 18.463], [4.076, 9.931, 19.938], [0.562, 3.628, 23.664], [9.246, 7.346, 18.075], [5.811, 10.03, 23.237], [9.312, 8.558, 21.846], [0.558, 6.069, 23.614], [9.266, 0.737, 19.523], [4.118, 7.141, 19.989], [9.314, 6.031, 21.653], [2.505, 0.74, 19.551], [2.305, 6.036, 21.655], [4.061, 3.631, 23.663], [0.611, 1.465, 20.059], [0.575, 8.292, 17.748], [0.56, 7.442, 22.139], [2.742, 8.852, 15.141], [5.787, 5.523, 19.58], [3.724, 4.683, 19.333], [0.561, 8.878, 23.665], [7.56, 6.072, 23.605], [7.766, 9.136, 16.474], [2.31, 4.78, 23.237], [7.559, 2.194, 22.139], [0.463, 4.849, 19.236], [0.422, 7.609, 15.927], [0.561, 2.193, 22.138], [5.81, 3.313, 21.843], [2.2, 2.049, 17.917], [4.175, 1.929, 19.787], [0.553, 7.382, 19.993], [5.813, 0.787, 21.656], [9.311, 4.779, 23.237], [0.558, 0.819, 23.609], [1.239, 0.075, 15.64], [4.66, 1.67, 16.648], [1.086, 3.429, 14.526], [3.963, 4.959, 12.85], [2.199, 10.076, 14.846], [5.892, 1.129, 16.605], [7.515, 10.059, 15.53], [5.652, 9.428, 18.165], [8.063, 4.401, 16.54], [7.849, 4.695, 19.478], [3.576, 6.608, 14.669], [8.086, 5.432, 15.61], [2.278, 7.089, 18.005], [6.451, 0.449, 15.57], [7.474, 8.674, 12.448], [2.642, 0.234, 13.705], [2.221, 9.635, 18.274], [5.369, 6.115, 16.237], [4.411, 7.8, 16.411], [9.819, 2.935, 12.172], [3.521, 7.787, 15.372]]}, "structure_after_r2SCAN": {"cell_angstrom": [10.5, 10.5, 29.0], "elements": "O Si O O O O O O O O O O O Si Si Si O O Si Si O O O O Si Si O Si Si O Si O Si O O O O Si O Si Si O O O Si O O O O O Si O O O O O O O Si O Si O Si O O Si Si Si Si O O O O Hf O O O Hf O O O Hf O O Hf O O Hf Hf O O Hf O O O O Hf O O O O Hf Hf O Hf O Hf Hf O Hf O O O Hf O O Hf O O Hf O O O Hf Hf O Hf O O O O Hf Hf O O Hf O O O O O Hf O O O B O B B B O O O O B O O O O O Ga O Ga B", "tags": "10011000111011110011001000001110011011000111110101101001111000011100110012112122211122112221111112212122222121121222112122112111221221122111222111111111111111111111", "positions_angstrom": [[9.975, 10.129, 12.095], [8.002, 7.991, 6.221], [7.133, 3.147, 7.592], [7.862, 6.618, 9.707], [2.717, 4.08, 14.572], [8.863, 3.274, 5.684], [6.727, 7.056, 5.834], [1.797, 2.548, 8.671], [0.807, 3.329, 13.35], [7.783, 6.033, 15.301], [3.271, 8.352, 10.0], [3.029, 1.208, 6.757], [0.853, 8.397, 10.764], [6.534, 9.49, 11.901], [11.006, 6.846, 14.447], [2.29, 7.857, 11.163], [7.755, 9.486, 5.559], [6.931, 1.698, 5.335], [5.081, 4.194, 11.544], [3.797, 9.799, 12.634], [6.109, 5.636, 7.967], [7.339, 0.576, 7.695], [0.091, 2.846, 10.627], [2.779, 5.827, 8.573], [5.842, 5.8, 6.38], [6.678, 1.872, 8.462], [9.803, 2.257, 8.14], [6.895, 0.259, 6.137], [4.364, 9.508, 9.912], [2.473, 6.263, 11.077], [3.197, 5.455, 13.853], [10.271, 7.116, 8.352], [10.006, 3.238, 6.821], [3.851, 0.026, 11.153], [5.612, 2.759, 12.057], [5.298, 10.439, 6.139], [6.426, 4.761, 10.744], [7.024, 2.06, 11.611], [10.113, 4.796, 7.267], [2.876, 5.554, 6.973], [8.895, 7.682, 9.01], [7.13, 2.039, 9.983], [8.254, 2.766, 12.378], [5.916, 9.216, 10.388], [9.194, 9.08, 13.102], [5.238, 4.597, 16.574], [8.03, 8.326, 7.806], [3.935, 4.198, 10.377], [1.516, 6.285, 6.388], [10.122, 7.803, 13.456], [10.393, 9.673, 10.591], [4.183, 9.732, 8.304], [6.985, 0.518, 12.049], [0.881, 2.665, 6.172], [4.234, 6.1, 6.249], [9.105, 8.975, 9.937], [2.782, 8.529, 12.55], [5.293, 9.241, 12.934], [3.538, 5.726, 9.966], [3.01, 3.944, 6.779], [10.464, 6.344, 6.928], [6.355, 4.455, 5.565], [4.367, 0.51, 7.342], [11.149, 10.21, 18.148], [0.462, 0.406, 9.722], [6.4, 5.906, 9.559], [2.219, 2.569, 7.091], [7.271, 3.165, 5.979], [0.403, 2.001, 9.322], [4.958, 6.566, 9.976], [9.401, 7.14, 5.922], [5.075, 1.674, 8.245], [8.72, 9.854, 19.661], [10.366, 9.978, 23.336], [8.877, 10.002, 14.366], [6.827, 3.766, 18.636], [6.865, 8.514, 21.943], [10.475, 6.09, 19.651], [3.365, 0.737, 21.756], [3.366, 3.263, 21.945], [8.616, 0.772, 23.712], [8.433, 8.317, 18.325], [1.258, 2.543, 15.556], [10.103, 5.607, 14.992], [8.614, 7.396, 22.233], [5.114, 6.022, 23.704], [8.593, 1.928, 20.104], [4.971, 3.276, 17.944], [3.366, 9.98, 23.338], [5.117, 8.83, 23.764], [10.364, 0.732, 21.753], [6.905, 0.461, 19.616], [10.454, 2.175, 18.147], [1.764, 6.224, 13.6], [7.74, 1.338, 17.821], [8.515, 7.13, 20.116], [8.71, 3.231, 18.162], [5.116, 0.772, 23.708], [3.366, 8.513, 21.946], [7.085, 6.652, 18.022], [6.866, 5.989, 21.751], [3.127, 5.957, 19.601], [5.115, 2.147, 22.237], [10.365, 3.258, 21.948], [6.866, 4.731, 23.333], [8.612, 3.582, 23.763], [5.114, 7.398, 22.235], [1.529, 1.454, 17.098], [8.614, 8.83, 23.76], [4.863, 8.506, 18.504], [5.095, 9.947, 19.986], [1.617, 3.579, 23.763], [10.388, 7.498, 18.18], [6.866, 9.981, 23.336], [10.367, 8.509, 21.945], [1.613, 6.02, 23.713], [10.264, 0.751, 19.65], [5.126, 7.193, 20.022], [10.369, 5.982, 21.752], [3.531, 0.774, 19.644], [3.36, 5.986, 21.754], [5.116, 3.581, 23.762], [1.642, 1.446, 20.157], [1.582, 8.517, 17.398], [1.615, 7.392, 22.238], [3.576, 8.769, 15.399], [6.853, 5.542, 19.655], [4.732, 4.754, 19.405], [1.616, 8.829, 23.764], [8.615, 6.023, 23.704], [8.757, 9.125, 16.543], [3.365, 4.73, 23.336], [8.614, 2.145, 22.238], [1.514, 4.912, 19.197], [1.079, 7.678, 15.703], [1.616, 2.144, 22.237], [6.865, 3.264, 21.942], [3.165, 2.12, 18.025], [5.195, 1.951, 19.935], [1.61, 7.299, 20.217], [6.868, 0.738, 21.756], [10.366, 4.729, 23.336], [1.613, 0.77, 23.708], [1.974, -0.209, 15.957], [5.589, 1.557, 16.99], [1.559, 3.322, 14.476], [4.353, 5.041, 12.752], [2.926, 9.921, 15.055], [6.817, 1.044, 16.8], [8.28, 9.951, 15.591], [6.672, 9.382, 18.244], [8.87, 4.271, 16.514], [8.938, 4.732, 19.47], [4.062, 6.484, 14.784], [8.897, 5.309, 15.598], [3.14, 7.23, 18.021], [7.203, 0.303, 15.737], [7.796, 8.592, 12.387], [3.222, 0.129, 13.918], [3.229, 9.745, 18.314], [6.321, 6.016, 16.354], [5.312, 7.624, 16.407], [10.012, 2.831, 12.284], [4.299, 7.617, 15.478]]}, "run_times": ["melt and quench of 2 cells with the learned potential PET-MAD, 64 runs (164 atoms): 2,203 to 5,410 s each on 4 vCPUs (AMD EPYC, Intel Xeon).", "r²SCAN relaxation, 128 runs (164 atoms): 99 to 746 s each on 16 vCPUs (AMD EPYC, Intel Xeon).", "HSE06 single point, 4 runs (164 atoms): 382 to 985 s each on 16 vCPUs (AMD EPYC, Intel Xeon)."]}